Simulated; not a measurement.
{"formula": "C18H30N4O8S2", "space_group": "P-1", "property": "effective masses", "method": {"name": "r²SCAN+rVV10 without spin–orbit coupling or phonons, as the bare bands' conductivity masses, averaged over each edge's carriers at 300 K", "program": "The DFT code and BoltzTraP2 26.3.1"}, "notes": ["A carrier's mass is the harmonic mean over directions.", "The distance to the next band is the least at one k-point, among the states within 0.1 eV of the edge.", "Values are capped at 50 mₑ. A heavier mass is only rough, and the interpolation's noise can make it far too light.", "Coordinates of k are in the reciprocal axes of the conventional cell.", "The remaining notes are on the crystal's structure and ground state.", "In a crystal of molecules, the gap in r²SCAN+rVV10 was typically 35 to 45% narrower than by G₀W₀ in our tests."], "structure": {"cell": {"a": 5.159, "b": 9.031, "c": 12.44, "alpha": 101.04, "beta": 91.8, "gamma": 103.68}, "sites": [["C", "2i", 0.038, 0.477, 0.4417], ["C", "2i", 0.0552, 0.0584, 0.757], ["C", "2i", 0.0755, 0.4354, 0.6348], ["C", "2i", 0.1089, 0.6777, 0.9136], ["C", "2i", 0.1452, 0.3904, 0.0503], ["C", "2i", 0.1739, 0.6118, 0.8144], ["C", "2i", 0.2371, 0.5878, 0.2221], ["C", "2i", 0.2827, 0.8215, 0.9835], ["C", "2i", 0.3526, 0.0556, 0.4007], ["H", "2i", 0.0055, 0.6894, 0.392], ["H", "2i", 0.05, 0.2795, 0.3479], ["H", "2i", 0.0507, 0.1771, 0.7527], ["H", "2i", 0.1409, 0.0591, 0.8382], ["H", "2i", 0.1698, 0.0108, 0.6929], ["H", "2i", 0.1814, 0.9166, 0.9929], ["H", "2i", 0.198, 0.092, 0.4496], ["H", "2i", 0.258, 0.5093, 0.4425], ["H", "2i", 0.2933, 0.462, 0.6352], ["H", "2i", 0.3606, 0.9367, 0.4032], ["H", "2i", 0.3618, 0.6579, 0.7818], ["H", "2i", 0.3291, 0.8055, 0.0661], ["H", "2i", 0.4701, 0.8572, 0.9467], ["H", "2i", 0.4791, 0.5747, 0.0941], ["H", "2i", 0.4532, 0.8628, 0.5735], ["O", "2i", 0.0621, 0.6854, 0.5939], ["O", "2i", 0.2283, 0.3393, 0.9618], ["O", "2i", 0.2554, 0.2248, 0.2591], ["O", "2i", 0.389, 0.702, 0.2814], ["N", "2i", -0.0096, 0.5163, 0.2526], ["N", "2i", 0.2984, 0.5217, 0.1206], ["S", "2i", 0.2802, 0.0608, 0.26]], "relaxed_in": "r²SCAN+rVV10", "starting_structure": "a measured one from the Crystallography Open Database"}, "values": {"electron_mass_mₑ": 3.0, "electron_masses_by_direction_mₑ": {"at 2° from a": 1.3, "at 4° from c": 4.5, "normal to the ac plane": "over 50"}, "electron_density_of_states_mass_mₑ": 4.1, "effective_density_of_conduction_states_at_300_K_per_cm3": 2.1e+20, "conduction_bottom_at": "zone-boundary point k = (0.5, 0, −0.5)", "distance_to_the_next_conduction_band_eV": 0.31, "hole_mass_mₑ": 6.2, "hole_masses_by_direction_mₑ": {"at 5° from the normal to the ab plane": 2.5, "along [1−10]": 18, "at 26° from the normal to the bc plane": 37}, "hole_density_of_states_mass_mₑ": 7.7, "effective_density_of_valence_states_at_300_K_per_cm3": 5.4e+20, "valence_top_at": "zone-boundary point k = (0, 0.5, 0)", "distance_to_the_next_valence_band_eV": 0.07}, "ground_state": {"method": "r²SCAN+rVV10", "program": "dft", "energy_above_hull_meV_per_atom": 170, "magnetic_order": "none"}, "notes_on_the_results": {"notes": ["Electrons, whose edge lies at the zone-boundary point k = (0.5, 0, −0.5): 1.30 mₑ at 2° from a, 4.53 at 4° from c and 410 normal to the ac plane, with a harmonic mean of 3.02. Their density-of-states mass, with all bands and valleys, is 4.08 mₑ. At the edge's own wavevector, the next band lies 0.45 eV higher. Among the states within 0.1 eV of the edge, that vertical distance falls to about 0.31 eV."], "on_the_method": {"known_error": "We have no test on crystals of molecules or on bands as narrow as its electrons' and holes', whose masses depend strongly on the functional, and whose real carriers often hop as small polarons."}}, "run_times": {"this_property": ["r²SCAN+rVV10 single point with band energies, 5 runs (62 atoms, 20 k-points): from 15 s (bands at 58 k-points) to 2.3 min (bands at 320 k-points) on 16 vCPUs (Intel Xeon), summing to 5.1 min.", "BoltzTraP2, band interpolation and Boltzmann transport (62 atoms, 4 bands, 458 irreducible k-points): 4 s on 4 vCPUs (AMD EPYC).", "Together these used 82 vCPU-minutes."]}}